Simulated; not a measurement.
{"formula": "CsInVBr6", "space_group": "P312", "property": "refractive index and optical absorption", "method": {"name": "r²SCAN+U+rVV10 by independent particles, moved to HSE06's gap, without excitons, local fields, phonons or spin–orbit coupling", "program": "dft", "known_error": "We have no test on magnets, and in our tests on 54 other crystals with direct gaps over 1.2 eV, it missed the refractive index measured below the gap by 3% on average."}, "notes": ["In a magnet one shift for all transitions is crude, and those within an ion's own shell, which colour many such crystals, are missing.", "Spin–orbit coupling, which is left out, may change the gap and this spectrum.", "The onsets share the error of HSE06's gap. In our tests on 44 magnetic insulators of 3d metals, HSE06 missed the measured gap, mostly an edge of absorption, by 0.7 eV on average, and was usually too wide.", "The remaining notes are on the crystal's structure and ground state.", "In our tests on five chlorides and bromides, the gap in r²SCAN with a U was up to 1.5 eV too narrow.", "r²SCAN+U+rVV10 can choose the wrong magnetic order, or give one to a crystal that really has none."], "caution": "Some of these results are doubtful; see the notes after them.", "values": {"refractive_index_at_long_wavelengths": 1.82, "electronic_permittivity": 3.29, "refractive_index_at_589_nm": 1.88, "refractive_index_at_589_nm_by_polarisation": {"across c": 1.91, "along c": 1.82}, "birefringence_at_long_wavelengths": 0.048, "birefringence_at_589_nm": 0.088, "abbe_number": null, "onset_of_direct_absorption_at_1_per_μm_eV": 2.81, "onset_above_band_gap_eV": 0.2, "onset_of_direct_absorption_at_10_per_μm_eV": 2.91, "direct_absorption_at_589_nm_per_μm": 0, "efficiency_of_an_ideal_solar_cell_0.5_μm_thick_by_direct_absorption_percent": 4.6}, "structure": {"cell": {"a": 6.834, "c": 8.176}, "sites": [["Cs", "1a", 0, 0, 0], ["In", "1d", "1/3", "2/3", 0.5], ["V", "1f", "2/3", "1/3", 0.5], ["Br", "6l", 0.3644, 0.0056, 0.3137]], "relaxed_in": "r²SCAN+U+rVV10 (U = 1 eV on V)", "starting_structure": "a calculated one from the Alexandria database"}, "ground_state": {"method": "r²SCAN+U+rVV10", "program": "dft", "energy_above_hull_meV_per_atom": 46, "magnetic_order": "antiferromagnetic"}, "notes_on_the_results": {"notes": ["Every transition is moved up by 0.70 eV, which makes the least direct gap 2.62 eV, as in HSE06. That is also its band gap, to within 0.02 eV.", "The transition across r²SCAN+U+rVV10's least direct gap is forbidden or nearly so: its Kane energy 2|p|²/m is under 0.01 eV. The first transition at that point whose mean Kane energy is 1 eV or more lies 1.58 eV higher.", "Some polarisation reaches 1 per μm at 2.79 eV, and each has done so by 4.13 eV. But they don't all reach it at once until 4.46 eV. By axis, it is first reached at 2.79 eV across c and 4.10 eV along c.", "Up to 10 eV, the mean ε₂, smoothed by 0.1 eV, has peaks of 1.3 at 3.0 eV, 1.4 at 5.0 eV, 5.0 at 6.9 eV and 4.6 at 8.3 eV.", "The mean index rises by 0.0825 from 656 to 486 nm, for an Abbe number of 10.7, which doesn't count, since the crystal absorbs at or near those wavelengths.", "Sunlight (AM1.5G) offers 4.9 mA/cm² above the band gap of 2.61 eV, of which a film 500 nm thick on a mirror, with no reflection at its front, absorbs 2.2. With only the radiative loss of a perfect absorber with that gap, a film's efficiency would be 4.6%.", "The order of its spins splits polarisations that the given structure makes alike, so the spread of the onsets is unsure, and the birefringence may owe something to that order."]}, "run_times": {"this_property": ["HSE06 single point with band energies (18 atoms, 12 k-points, bands at 8 k-points, spin-polarised): 88 s on 32 vCPUs (Intel Xeon).", "r²SCAN+U+rVV10 single point with independent-particle optics (18 atoms, 90 k-points, 199 bands, k·p interpolation between the k-points, spin-polarised): 3.3 min on 16 vCPUs (Intel Xeon).", "r²SCAN+U+rVV10 single point with independent-particle optics (18 atoms, 90 k-points, 1 k-point for the optics, 48 empty bands, spin-polarised): 1.9 min on 16 vCPUs (Intel Xeon).", "Together these used 2.2 vCPU-hours."]}}